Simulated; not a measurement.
{"formula": "SrRuIrO6", "space_group": "P312", "property": "dielectric response", "method": {"name": "r²SCAN finite displacements for the vibrations and the Born charges, by forces and Berry phases, and HSE06 perturbation theory for the electronic permittivity, at 0 K, in its magnetic order", "program": "dft", "known_error": "In our tests of this method on magnetic insulators in which HSE06 gave a value, most of them with a U, the electronic permittivity was typically 5% from the measured one (12 crystals, whose mean errors reached 10%), and the static one typically 7% (15, many measured at room temperature, whose mean errors reached 21%), but no tested crystal had a moment on a 4d or 5d metal."}, "notes": ["Perturbation theory here doesn't take r²SCAN with spin, so the electronic permittivity is HSE06's, on the same structure.", "The indices and the reflectance, at normal incidence, hold well below the gap and above the vibrations, and the polarisability is by Clausius and Mossotti's relation. A single permittivity is a mean over directions, and the single index and the reflectance follow from the mean electronic permittivity. The principal indices are listed lowest first, and the birefringence is their spread.", "Tensors have x along a and y in the plane of a and b, and a Born tensor is that of the atom at its site's listed position, with a row for each direction of the field.", "The listed frequencies are harmonic, at Γ and transverse, with each degenerate set given once. Stability away from Γ wasn't calculated.", "The static permittivity is for a cell that keeps its shape, so it leaves out any part from a piezoelectric strain.", "The remaining notes are on the crystal's structure and ground state.", "The ground state's two gaps alone don't show whether spin–orbit coupling has inverted the bands.", "With spin–orbit coupling a gap in r²SCAN is usually too narrow, unless the bands are inverted, so it needn't be nearer the real one than the gap without.", "The magnetic orders were compared without spin–orbit coupling, which is strong on Ru and Ir, and can change which is lowest.", "r²SCAN can choose the wrong magnetic order, or give one to a crystal that really has none."], "caution": "Some of these results are doubtful; see the notes after them.", "values": {"static_permittivity": 15.4, "electronic_permittivity": 7.05, "ionic_permittivity": 8.31, "refractive_index": 2.65, "principal_refractive_indices": [1.845, 2.978, 2.978], "birefringence": 1.133, "reflectance_below_the_gap": 0.205, "electronic_polarisability_Å3_per_formula_unit": 19.9, "static_permittivity_tensor": [[18.5, 0, 0], [0, 18.5, 0], [0, 0, 9.04]], "electronic_permittivity_tensor": [[8.87, 0, 0], [0, 8.87, 0], [0, 0, 3.4]], "born_charges_e": [{"site": "Sr", "mean": 2.81, "tensor": [[2.46, 0, 0], [0, 2.46, 0], [0, 0, 3.51]]}, {"site": "Ru", "mean": 5.44, "tensor": [[6.75, 0, 0], [0, 6.75, 0], [0, 0, 2.81]]}, {"site": "Ir", "mean": 5.53, "tensor": [[7.17, 0, 0], [0, 7.17, 0], [0, 0, 2.26]]}, {"site": "O", "mean": -2.3, "tensor": [[-3.73, -1.2, 0.36], [-0.82, -1.73, 0.69], [-0.22, 0.57, -1.43]]}], "infrared_active_frequencies_cm-1": [120, 120, 183, 214, 233, 298, 306, 482, 499, 508, 546, 552, 579], "permittivity_that_each_adds": [1.35, 1.48, 0.02, 0.18, 0.08, 0.84, 0.08, 1.31, 0.05, 0.11, 2.49, 0.32, 0.01], "other_optical_frequencies_cm-1": [325, 632, 658], "highest_polar_longitudinal_frequency_cm-1": 687}, "structure": {"cell": {"a": 5.259, "c": 5.211}, "sites": [["Sr", "1a", 0, 0, 0], ["Ru", "1d", "1/3", "2/3", 0.5], ["Ir", "1f", "2/3", "1/3", 0.5], ["O", "6l", 0.0018, 0.3832, 0.7017]], "relaxed_in": "r²SCAN", "starting_structure": "a calculated one from the Alexandria database"}, "ground_state": {"method": "r²SCAN", "program": "dft", "energy_above_hull_meV_per_atom": 14, "magnetic_order": "antiferromagnetic"}, "notes_on_the_results": {"notes": ["Of the 8.31 that the ions add to the mean permittivity, 2.49 comes from the vibration at 546 cm⁻¹ (kinetic energy 92% O), 1.48 from that at 120 cm⁻¹ (81% Sr) and 1.35 from that at 120 cm⁻¹ (66% Sr, 24% O and 11% Ir). The polar vibrations' mean frequency, weighted by what each adds and taken over inverse squares, is 190 cm⁻¹.", "The lowest optical vibration's kinetic energy is 66% Sr, 24% O and 11% Ir, and the highest one's 100% O.", "Spin–orbit coupling more than halves the gap in r²SCAN, so these values, which leave it out, may be far off.", "Where the gap without exact exchange is narrow or closed, as it is here, HSE06's electronic permittivity can be far off.", "For comparison, the crystal was relaxed again and calculated wholly in PBEsol, with a U of 2.5 eV on Ir and 3.5 eV on Ru. Its volume there is 1.1% smaller. Its gap on the k-mesh is then 0.60 eV. That gives a mean electronic permittivity of 10.65 and a static one of 18.5, with the lowest vibration at 117 cm⁻¹. That relaxation, and any run in PBEsol with phonons or Berry phases, count in this record's times, but not in its values.", "The remaining notes are on the crystal's structure and ground state.", "Without a U, the gap in r²SCAN of a compound with moments on an open d shell can be several times too narrow."]}, "run_times": {"this_property": ["r²SCAN finite-difference Γ-point phonons with their ground state (18 atoms, 196 k-points, spin-polarised): 3.3 min on 16 vCPUs (AMD EPYC).", "r²SCAN single point with Berry-phase polarisation, 10 runs (18 atoms, 196 k-points, spin-polarised): 9 to 53 s each on 16 vCPUs, summing to 5.1 min.", "HSE06 single point (18 atoms, 48 k-points, spin-polarised): 53 s on 16 vCPUs (Intel Xeon).", "HSE06 DFPT permittivity and Born charges with their ground state (18 atoms, 48 k-points, further k-points of its own for the field's response, spin-polarised): 4.8 min on 32 vCPUs (Intel Xeon).", "PBEsol+U single point, 6 runs (18 atoms, spin-polarised): from 9 s (32 k-points, light settings) to 28 s (192 k-points) on 4 vCPUs (AMD EPYC), summing to 94 s.", "PBEsol+U search for the lowest filling of the orbitals, 2 runs (18 atoms, 12 k-points, spin-polarised, light settings): 6 to 12 s each on 4 vCPUs (AMD EPYC).", "PBEsol+U relaxation (18 atoms, 75 k-points, spin-polarised, 6 steps): 9 s on 16 vCPUs (AMD EPYC).", "PBEsol+U single point with band energies (18 atoms, 196 k-points, bands at 73 k-points, spin-polarised): 23 s on 16 vCPUs (AMD EPYC).", "PBEsol+U single point with band energies (18 atoms, 196 k-points, bands at 9 k-points, spin-polarised): 29 s on 4 vCPUs (AMD EPYC).", "PBEsol+U DFPT Γ-point phonons, permittivity and Born charges with their ground state (18 atoms, 196 k-points, further k-points of its own for the field's response, spin-polarised): 85 s on 16 vCPUs (AMD EPYC).", "Together these used 5.8 vCPU-hours."]}}